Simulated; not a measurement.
{"formula": "K2BeI4", "space_group": "P2_1/m", "property": "relaxed structure and formation energy", "method": {"name": "r²SCAN+rVV10", "program": "our DFT code"}, "notes": ["The values with spin–orbit coupling rest on a further run, with no atom moved. All the others leave it out. In our tests on six compounds, our DFT code and VASP differed by 0.01 eV per atom on average in the coupling's effect on the formation energy.", "The hull is built from a list of measured and predicted phases of these elements, in the same method. Most of those were relaxed by a learned potential and then loosely by DFT, which in a few left the potential's cell as it was.", "A label such as K1 counts that element's sites, in the structure's order.", "The formation energy is relative to bcc K, hcp Be and solid I₂.", "Our list of phases has no other structure of this formula, so none was compared.", "The gap of a halide in r²SCAN+rVV10 is typically 25 to 35% too narrow, by our tests.", "With spin–orbit coupling a gap in r²SCAN+rVV10 is usually too narrow, so it needn't be nearer the real one than the gap without."], "caution": "Some of these results are doubtful; see the notes after them.", "structure": {"cell": {"a": 7.371, "b": 7.83, "c": 9.692, "beta": 109.15}, "sites": [["K", "2e", 0.1985, 0.25, 0.0401], ["K", "2e", 0.295, 0.25, 0.5837], ["Be", "2e", 0.7989, 0.25, 0.2122], ["I", "2e", 0.5859, 0.25, 0.357], ["I", "2e", 0.6281, 0.25, 0.9497], ["I", "4f", -0.0066, 0.503, 0.7269]], "relaxed_in": "r²SCAN+rVV10", "before_relaxation": {"source": "a calculated one from the Alexandria database", "space_group": "P2_1/m", "cell": {"a": 7.77, "b": 8.034, "c": 9.859, "beta": 108.16}, "sites": [["K", "2e", 0.2132, 0.25, 0.0485], ["K", "2e", 0.2753, 0.25, 0.5714], ["Be", "2e", 0.7869, 0.25, 0.2071], ["I", "2e", 0.5918, 0.25, 0.3587], ["I", "2e", 0.6207, 0.25, 0.9534], ["I", "4f", 0.0131, 0.5084, 0.738]]}}, "values": {"formation_energy_eV_per_atom": -1.259, "energy_above_hull_meV_per_atom": 0, "cohesive_energy_eV_per_atom": 2.91, "band_gap_eV": 4.48, "gap_is_direct": true, "least_direct_gap_eV": 4.48, "density_g_per_cm3": 3.74, "volume_Å3_per_atom": 37.75, "magnetic_order": "none", "formation_energy_with_spin_orbit_eV_per_atom": -1.243, "band_gap_with_spin_orbit_eV": 4.23, "least_direct_gap_with_spin_orbit_eV": 4.23, "dimensions_of_bonding": 3, "is_polar": false, "nearest_neighbours_Å": {"Be–I": 2.42, "K–I": 3.44}, "neighbours": {"K1": "9 I at 3.44 to 4.11 Å and 1 Be at 3.83 Å", "K2": "8 I at 3.54 to 4.01 Å", "Be": "4 I (2 at 2.42, 1 at 2.43 and 1 at 2.44 Å) [BeI₄ tetrahedron, angles 106 to 113°]", "I1": "1 Be at 2.43 Å and 4 K (1 at 3.44, 1 at 3.54 and 2 at 4.01 Å)", "I2": "1 Be at 2.44 Å and 5 K at 3.55 to 4.11 Å", "I3": "1 Be at 2.42 Å and 4 K at 3.52 to 3.62 Å"}, "lowest_mixture_of_other_formulas": [{"formula": "KI", "space_group": "Fm-3m", "share_of_atoms": 0.571, "formation_energy_eV_per_atom": -1.693, "structure_is_from": "the Materials Project"}, {"formula": "BeI2", "space_group": "I4_1/acd", "share_of_atoms": 0.429, "formation_energy_eV_per_atom": -0.65, "structure_is_from": "the Materials Project"}], "energy_above_that_mixture_meV_per_atom": -13}, "notes_on_the_results": {"notes": ["A learned potential took the relaxation's first steps, and DFT finished it. Its relaxation looked for no distortion of lower symmetry, except any that an order of spins or orbitals brings. A separate calculation of its harmonic phonons, in the same method, gave an imaginary mode. That may mean that the crystal would distort at 0 K. These values are for the structure as given.", "No moments survive from a start with parallel spins.", "The band gap is direct, at Γ."], "on_the_method": {"known_error": "On compounds with a large volume per atom in our tests, it missed measured formation enthalpies by 0.06 eV per atom and volumes by 1.7% on average. Its competing phases and elements may have used any of our builds. Put on one zero, their energies agreed within 0.13 meV per atom in nine of ten, but about one magnetic run in fifty ended in another state."}}, "run_times": {"relaxation_and_ground_state": ["The learned potential PET-MAD, first guess at the structure, which DFT may not use (14 atoms): 8 s on 4 vCPUs (Intel Xeon).", "Our DFT code, r²SCAN+rVV10 single point (14 atoms, 3×3×3 k-mesh, spin-polarised): 18 s on 16 vCPUs (Intel Xeon).", "Our DFT code, r²SCAN+rVV10 single point (14 atoms, 18 k-points): 19 s on 4 vCPUs (Intel Xeon).", "Our DFT code, r²SCAN+rVV10 relaxation, 2 runs (14 atoms): 15 s (3×3×3 k-mesh, 6 steps) and 21 s (72 k-points, 2 steps) on 16 vCPUs (Intel Xeon).", "Our DFT code, r²SCAN+rVV10 single point with band energies, 2 runs (14 atoms, 3×3×3 k-mesh): 6 s (bands at 11 k-points) and 18 s (bands at 55 k-points) on 16 vCPUs (Intel Xeon).", "Our DFT code, r²SCAN+rVV10+SOC single point with band energies, 2 runs (14 atoms, 18 k-points): 15 s (with a search for the band edges over many further k-points) and 16 s (bands at 11 k-points) on 16 vCPUs (Intel Xeon).", "Together these used 31 vCPU-minutes."]}}